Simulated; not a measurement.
{"formula": "MgZr5Sn3", "space_group": "P6_3/mcm", "property": "Mössbauer parameters", "of": {"nucleus": "119Sn"}, "method": {"name": "r²SCAN", "program": "dft", "known_error": "In our tests its isomer shifts missed 27 measured ones by 0.12 mm/s on average, and its splittings were typically a quarter off, and too large for tin(II)."}, "notes": ["The parameters are for atoms at rest. Velocities are for the γ ray of 23.87 keV. The splitting has the sign of eQVzz, for the excited level's tabulated quadrupole moment Q of −132 mb (Stone, IAEA, INDC(NDS)-0833, 2021).", "The hyperfine field rests on the calculated magnetic order, leaves out its orbital and dipolar parts, and isn't given as a value. At Sb in Pd₂MnSb it was 15% too large (Phys. Rev. C 13, OSTI 7362589).", "The isomer shift is against CaSnO₃ or SnO₂, from the density at the nucleus by a straight line that is fitted to the measured shifts of 27 sites. How well it ranks similar crystals hasn't been tested.", "Spin–orbit coupling is left out, which can move the gradients at and beside Sn. In our tests it moved some heavy elements' by next to nothing, and Bi's in Bi₂Se₃ by over half.", "The gradients are those of the magnetic state, whose order, uneven filling of the orbitals or slight distortion can give a site a gradient or an asymmetry that the structure's symmetry forbids."], "caution": "The crystal's structure or ground state is in some doubt; see the notes after the results.", "structure": {"cell": {"a": 8.731, "c": 5.972}, "sites": [["Mg", "2b", 0, 0, 0], ["Zr", "4d", "1/3", "2/3", 0], ["Zr", "6g", 0.29, 0, 0.25], ["Sn", "6g", 0.6279, 0, 0.25]], "relaxed_in": "r²SCAN", "starting_structure": "a guess, made by putting other elements into another crystal's structure, and relaxing or resizing it with learned potentials"}, "values": {"sites": {"Sn": {"isomer_shift_mm_per_s": 1.66, "quadrupole_splitting_mm_per_s": 0.59, "Vzz_1e21_V_per_m2": -6.72, "asymmetry": 0.57, "Vzz_axis": "at right angles to c", "contact_hyperfine_field_T": null}}}, "ground_state": {"method": "r²SCAN", "program": "dft", "energy_above_hull_meV_per_atom": 56, "magnetic_order": "ferromagnetic", "kind_of_order_is_decided_in_this_method": false}, "notes_on_the_results": {"notes": ["At Sn the calculation gives a contact hyperfine field of −0.6 T, counted as positive along the crystal's net spin moment.", "By Löwdin's projections, Sn's valence shell holds 1.34 s and 3.19 p electrons, of which the p orbital along the axis of Vzz holds 1.10 electrons, and the two across it 1.05 each on average. These counts move charge from anions to cations, so they compare only between sites with like neighbours, and to about 0.03 electron. In our tests an imbalance of under 0.2 electron followed the gradient poorly. In a few test crystals an s electron was worth about +3.6 mm/s of shift, and a p electron −0.4.", "The remaining notes are on the crystal's structure and ground state.", "DFT often gives a metal weak moments that the real one lacks, so this one's may not be real."]}, "run_times": {"this_property": ["r²SCAN single point with electric field gradients, 2 runs (18 atoms, spin-polarised): 77 s (324 k-points) and 3.0 min (704 k-points) on 16 vCPUs (Intel Xeon).", "r²SCAN single point (18 atoms, 324 k-points, spin-polarised): 59 s on 16 vCPUs (AMD EPYC).", "Together these used 84 vCPU-minutes."]}}